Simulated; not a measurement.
{"formula": "SrSc2O4", "space_group": "Pnma", "property": "infrared spectrum", "method": {"name": "r²SCAN, from the harmonic vibrations at Γ and the Born charges", "program": "our DFT code", "known_error": "In our tests of r²SCAN on 200 measured infrared and Raman lines of 41 crystals, half of the frequencies were within 1.6% and nine in ten within 7%, soft ones worst, but no intensity was compared with a measurement."}, "notes": ["By symmetry, the optical modes are 14Ag + 7B1g + 14B2g + 7B3g, seen in Raman spectra alone; 13B1u + 6B2u + 13B3u, seen in infrared spectra alone; and 7Au, seen in neither.", "The lines are at their harmonic, transverse frequencies. Stability away from Γ wasn't calculated. Only some are described one by one, mostly the strongest. Intensities are areas, averaged over directions and for a mole of the formula as it's written. A relative one has the largest as 100, and is null where symmetry forbids the line. Brackets give the direction of the field that is absorbed. Only the main shares of the kinetic energy are given. A line with no motion named may still stretch bonds.", "The remaining notes are on the crystal's structure and ground state.", "The gap in r²SCAN is typically 20 to 30% too narrow, by our tests."], "caution": "The crystal's structure or ground state is in some doubt; see the notes after the results.", "values": {"infrared_active_lines": 32, "strongest_line_cm-1": 292, "its_intensity_km_per_mol": 2357, "total_intensity_km_per_mol": 6837, "highest_polar_longitudinal_frequency_cm-1": 668, "lines": [{"frequency_cm-1": 91, "symmetry": "Au", "relative_intensity": null, "raman_active": false, "kinetic_energy": "Sr 66%, Sc 24%"}, {"frequency_cm-1": 196, "symmetry": "B1u (∥ c)", "relative_intensity": 11, "raman_active": false, "kinetic_energy": "Sr 52%, O 31%, Sc 17%"}, {"frequency_cm-1": 222, "symmetry": "B3u (∥ a)", "relative_intensity": 12, "raman_active": false, "kinetic_energy": "Sr 45%, O 32%, Sc 23%"}, {"frequency_cm-1": 292, "symmetry": "B2u (∥ b)", "relative_intensity": 100, "raman_active": false, "kinetic_energy": "O 71%, Sc 26%", "motion": "stretches Sc–O"}, {"frequency_cm-1": 331, "symmetry": "B1u (∥ c)", "relative_intensity": 43, "raman_active": false, "kinetic_energy": "O 60%, Sc 40%", "motion": "stretches Sc–O"}, {"frequency_cm-1": 347, "symmetry": "B3u (∥ a)", "relative_intensity": 34, "raman_active": false, "kinetic_energy": "O 84%, Sc 16%", "motion": "stretches Sc–O"}, {"frequency_cm-1": 370, "symmetry": "B1u (∥ c)", "relative_intensity": 26, "raman_active": false, "kinetic_energy": "O 55%, Sc 43%", "motion": "stretches Sc–O"}, {"frequency_cm-1": 396, "symmetry": "B3u (∥ a)", "relative_intensity": 27, "raman_active": false, "kinetic_energy": "O 64%, Sc 36%", "motion": "stretches Sc–O"}, {"frequency_cm-1": 413, "symmetry": "B1u (∥ c)", "relative_intensity": 13, "raman_active": false, "kinetic_energy": "O 96%", "motion": "stretches Sc–O"}, {"frequency_cm-1": 644, "symmetry": "B3u (∥ a)", "relative_intensity": 0, "raman_active": false, "kinetic_energy": "O 73%, Sc 26%", "motion": "stretches Sc–O"}], "all_absorbing_lines_cm-1": [104, 111, 122, 141, 154, 176, 196, 196, 222, 237, 263, 276, 280, 292, 304, 325, 331, 340, 347, 353, 370, 395, 396, 413, 436, 451, 546, 556, 598, 605, 639, 644], "their_relative_intensities": [0, 0, 0, 1, 0, 0, 2, 11, 12, 0, 3, 0, 0, 100, 9, 3, 43, 0, 34, 2, 26, 1, 27, 13, 0, 1, 0, 1, 0, 0, 0, 0]}, "structure": {"cell": {"a": 9.696, "b": 3.186, "c": 11.296}, "sites": [["Sr", "4c", 0.2447, 0.25, 0.1536], ["Sc", "4c", 0.0697, 0.25, 0.39], ["Sc", "4c", 0.0787, 0.25, 0.8939], ["O", "4c", 0.0745, 0.25, 0.5738], ["O", "4c", 0.2925, 0.25, 0.8403], ["O", "4c", 0.3834, 0.25, 0.5204], ["O", "4c", 0.4783, 0.25, 0.2834]], "relaxed_in": "r²SCAN", "starting_structure": "a calculated one from the Alexandria database"}, "ground_state": {"method": "r²SCAN", "program": "our DFT code", "energy_above_hull_meV_per_atom": 0, "magnetic_order": "none"}, "notes_on_the_results": {"notes": ["The Born charges, as means over directions and each element's atoms, are 2.51 for Sr, 3.78 for Sc and −2.52 for O.", "The remaining notes are on the crystal's structure and ground state.", "Only estimates put some other structures of this formula higher, so one may still be lower. They rest partly on a stored DFT result in ABINIT's r²SCAN, shifted by a fit to the scale of our DFT code's r²SCAN, and partly on a structure that a learned potential relaxed, and DFT didn't."]}, "run_times": {"this_property": ["Our DFT code, r²SCAN DFPT Γ-point phonons, permittivity and Born charges with their ground state (28 atoms, 24 k-points, 160-point k-mesh for the field's response in a reduced basis): 16 min on 16 vCPUs (AMD EPYC)."]}}